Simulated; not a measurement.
{"formula": "Cs2Sn2ICl5", "space_group": "Amm2", "property": "relaxed structure and formation energy", "method": {"name": "r²SCAN+rVV10", "program": "dft"}, "notes": ["The values with spin–orbit coupling rest on a further run, with no atom moved. All the others leave it out.", "The hull is built from a list of measured and predicted phases of these elements, in the same method. Most of those were relaxed by a learned potential and then loosely by DFT, which in a few left the potential's cell as it was.", "A label such as Cs1 counts that element's sites, in the structure's order.", "The formation energy is relative to bcc Cs, grey Sn, solid I₂ and Cl₂ molecules.", "Our list of phases has no other structure of this formula, so none was compared.", "The gap of a halide in r²SCAN+rVV10 is typically 25 to 35% too narrow, by our tests.", "With spin–orbit coupling a gap in r²SCAN+rVV10 is usually too narrow, so it needn't be nearer the real one than the gap without."], "caution": "Some of these results are doubtful; see the notes after them.", "values": {"formation_energy_eV_per_atom": -1.584, "energy_above_hull_meV_per_atom": 31, "cohesive_energy_eV_per_atom": 3.23, "band_gap_eV": 1.22, "gap_is_direct": true, "least_direct_gap_eV": 1.22, "density_g_per_cm3": 3.7, "volume_Å3_per_atom": 36.25, "magnetic_order": "none", "formation_energy_with_spin_orbit_eV_per_atom": -1.576, "band_gap_with_spin_orbit_eV": 1.04, "least_direct_gap_with_spin_orbit_eV": 1.05, "dimensions_of_bonding": 3, "is_polar": true, "nearest_neighbours_Å": {"Sn–Cl": 2.57, "Sn–I": 3.13, "Cs–Cl": 3.54}, "neighbours": {"Cs1": "4 Cl (2 at 3.54 and 2 at 3.65 Å) and 2 I at 3.88 Å", "Cs2": "10 Cl at 3.68 to 4.39 Å and 2 I at 4.25 Å [CsCl₁₀I₂ cuboctahedron]", "Sn": "5 Cl at 2.57 to 3.10 Å and 1 I at 3.13 Å", "I": "2 Sn at 3.13 Å (168° apart) and 4 Cs (2 at 3.88 and 2 at 4.25 Å)", "Cl1 and Cl2": "2 Sn at 2.77 to 2.78 Å (166 to 174° apart) and 4 Cs (2 at 3.54 to 3.70 and 2 at 4.08 to 4.44 Å)", "Cl3": "2 Sn at 2.57 and 3.10 Å (159° apart) and 2 Cs at 3.68 Å"}, "lowest_mixture_of_other_formulas": [{"formula": "CsSnCl3", "space_group": "P2_1/c", "share_of_atoms": 0.833, "formation_energy_eV_per_atom": -1.724, "structure_is_from": "the Materials Project"}, {"formula": "CsSnI3", "space_group": "Pnma", "share_of_atoms": 0.167, "formation_energy_eV_per_atom": -1.071, "structure_is_from": "the Materials Project"}], "energy_above_that_mixture_meV_per_atom": 31}, "structure": {"cell": {"a": 5.549, "b": 11.735, "c": 11.133}, "sites": [["Cs", "2a", 0, 0, 0], ["Cs", "2a", 0, 0, 0.4667], ["Sn", "4e", 0.5, 0.2343, 0.2276], ["I", "2b", 0.5, 0, 0.7562], ["Cl", "2b", 0.5, 0, 0.1979], ["Cl", "4d", 0, 0.2215, 0.2301], ["Cl", "4e", 0.5, 0.2054, 0.4564]], "relaxed_in": "r²SCAN+rVV10", "before_relaxation": {"source": "a calculated one, made by putting other elements into a structure from the Materials Project or the Crystallography Open Database and relaxing it with the learned potential PET-OMat", "space_group": "Amm2", "cell": {"a": 5.641, "b": 11.965, "c": 11.411}, "sites": [["Cs", "2a", 0, 0, 0], ["Cs", "2a", 0, 0, 0.4625], ["Sn", "4e", 0.5, 0.2385, 0.2171], ["I", "2b", 0.5, 0, 0.7587], ["Cl", "2b", 0.5, 0, 0.1949], ["Cl", "4d", 0, 0.2217, 0.2194], ["Cl", "4e", 0.5, 0.22, 0.4893]]}}, "notes_on_the_results": {"notes": ["DFT reaches this structure both by itself and after a learned potential has taken the relaxation's first steps. No distortion of lower symmetry was looked for, except any that an order of spins or orbitals brings, so the crystal may be unstable against one.", "The crystal's relaxation moved far from the starting structure.", "Through its 1 I and 5 Cl, Sn shares corners with 6 Sn (Sn–Cl/I–Sn 159 to 174°). That count leaves out Cs.", "No moments survive from a start with parallel spins.", "The band gap is direct, at the zone-boundary point k = (0.5, 0, 0). Here k is in the reciprocal axes of the conventional cell."], "on_the_method": {"known_error": "On compounds with a large volume per atom in our tests, it missed measured formation enthalpies by 0.06 eV per atom and volumes by 1.7% on average. Its competing phases and elements may have used any of our builds. Put on one zero, their energies agreed within 0.13 meV per atom in nine of ten, but about one magnetic run in fifty ended in another state."}}, "run_times": {"relaxation_and_ground_state": ["The learned potential PET-MAD, first guess at the structure, which DFT may not use (10 atoms): 14 s on 4 vCPUs (AMD EPYC).", "r²SCAN+rVV10 single point, 3 runs (10 atoms): from 6 s (16 k-points) to 9 s (24 k-points, spin-polarised) on 4 vCPUs (AMD EPYC), summing to 24 s.", "r²SCAN+rVV10 relaxation, 2 runs (10 atoms): 17 s (24 k-points, 8 steps) and 17 s (16 k-points, 10 steps) on 4 vCPUs (AMD EPYC).", "r²SCAN+rVV10 relaxation (10 atoms, 120 k-points, 5 steps): 10 s on 16 vCPUs (AMD EPYC).", "r²SCAN+rVV10 single point with band energies (10 atoms, 24 k-points, bands at 49 k-points): 12 s on 16 vCPUs (Intel Xeon).", "r²SCAN+rVV10 single point with band energies, 3 runs (10 atoms, 24 k-points): from 8 s (bands at 6 k-points) to 10 s (bands at 16 k-points) on 4 vCPUs (AMD EPYC), summing to 26 s.", "r²SCAN+rVV10+SOC single point with band energies, 2 runs (10 atoms, 16 k-points): 6 s (bands at 10 k-points) and 7 s (with a search for the band edges over many further k-points) on 16 vCPUs (AMD EPYC).", "Together these used 16 vCPU-minutes."]}}